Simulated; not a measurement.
{"formula": "AgGaSe2", "space_group": "I-42d", "property": "point defect", "of": {"defect": "interstitial Ga"}, "method": {"name": "HSE06 supercell at one k-point, with the atoms held where r²SCAN left them after a search in PBEsol, and corrected for its size", "program": "VASP 6.6.1, with our DFT code for the band gap and the permittivities, and pydefect 0.10.1 for the correction", "known_error": "This sort of defect wasn't checked systematically, but donors' levels deeper than 0.1 eV were 0.3 eV from measured ones on average, and anion vacancies' 0.5 eV."}, "notes": ["VASP then ran HSE06 on six of the defect's structures and on the perfect cell, with the atoms held. Those are the states that were stable in r²SCAN or might become so, and the hybrid hasn't tested any other charge. The valence-band top is the perfect cell's highest level, moved by r²SCAN's step from its k-point to the true top, and the gap of 1.4 eV is HSE06's by our DFT code.", "Only its likeliest places were calculated, so a lower one may have been missed. Only the nearest neighbours are listed, so longer bonds may be left out.", "Each charge's spin was chosen in PBEsol, at a k-point that splits degenerate levels, so a higher one may be the true one.", "The remaining notes are on the crystal's structure and ground state.", "r²SCAN puts Cu's and Ag's filled d levels too high, so such a compound's gap is typically 0.6 to 1.1 eV too narrow, and can close."], "caution": "Some of these results are doubtful; see the notes after them.", "values": {"host_band_gap_eV": 1.4, "stable_charges": null, "transition_levels": [{"charges": "+3/+1", "above_valence_band_eV": 0.46, "below_conduction_band_eV": 0.94}, {"charges": "+1/0", "above_valence_band_eV": null, "below_conduction_band_eV": null}]}, "structure": {"cell": {"a": 6.016, "c": 10.995}, "sites": [["Ag", "4a", 0, 0, 0], ["Ga", "4b", 0, 0, 0.5], ["Se", "8d", 0.2823, 0.25, 0.125]], "relaxed_in": "r²SCAN", "starting_structure": "a measured one from the Crystallography Open Database"}, "ground_state": {"method": "r²SCAN", "program": "our DFT code", "energy_above_hull_meV_per_atom": 0, "magnetic_order": "none"}, "notes_on_the_results": {"notes": ["Charges from +3 to +1 were calculated, in a supercell of 48 atoms whose images lie 11.0 Å apart. There, at one mean-value k-point, away from Γ, VASP relaxed 16 defect structures with PBEsol, and then, with r²SCAN, the best at each charge that the defect held. A relaxation stops, often at its first step in the second functional, once it is predicted to gain under 4 meV more in the first or 8 meV in the second, and that gain is counted. One that runs out of steps may have up to 50 meV left. The size correction (after Kumagai and Oba) uses a static permittivity of 10.6.", "The study in r²SCAN has these doubts. No charge more negative than +1 was calculated. The defect may rearrange again to take more carriers, so which of those are stable isn't known. The hybrid ran only on its structures, so a level beside a charge of 0 isn't settled here either.", "As the Fermi level rises through the gap, the defect's charge seems to go from +3 to +1, then 0. (+3/+1) lies 0.46 eV above the valence-band top and 0.94 eV below the conduction-band bottom. It takes more than one electron at once (negative U), and there the charge +2 lies 0.31 eV higher. (+1/0) is shallow: no supercell had that charge, and a hydrogen-like model with a calculated band mass of 0.12 free-electron masses binds it by roughly 0.014 eV. No negative state was found to be stable in the gap.", "Counting from the valence-band top, the study from r²SCAN's energies, in the same gap, has (+3/+1) at 0.40 eV; (+1/0) shallow, about 0.014 eV from the conduction-band bottom by a hydrogen-like model. Not all of that study's levels are settled.", "At a charge of +3, it has 4 Se at 2.47 to 2.52 Å, and one Ag atom has moved 3.3 Å away from it. At a charge of +1, it has 2 Ag at 2.66 to 2.69 Å, 4 Se at 2.83 to 3.02 Å and 2 Ga at 2.94 Å, and one Ag atom has moved 1.0 Å off its site.", "No run was made at a charge of 0, so a deeper state there isn't ruled out. No run was made at a negative charge, since the search stops where PBEsol shows no level of the defect's own for more electrons, so such a state isn't ruled out. At charges of +3 and +1, six of the structures began with this Ga exchanged with a nearby Ag, or in a further void, between cations. Low-lying results were relaxed at neighbouring charges too. The promising ones were relaxed with r²SCAN too, and were to count only where they lay over 0.05 eV below the best other structure. In VASP's runs with r²SCAN, those led to a lower structure than the rest of the search did, by 0.43 eV at +3 and 0.28 eV at +1. At +3, +2 and +1 the hybrid was run both on the best of those structures and on the best other one, and took the lower by its own energies. At +3 this Ga has taken the place of one Ag, and lies 0.08 Å from that site. So the defect is there really Ga on Ag's site, with an interstitial Ag 3.40 Å away. At +3 that Ag has 4 Se at 2.59 to 2.77 Å, 2 Ag at 2.76 to 2.80 Å and 2 Ga at 2.99 Å. At +1 this Ga still lies between the sites, and has taken no other element's. No barrier between the forms was calculated, so a higher one may persist, with other levels. With a shallow or a trapped carrier, the defect keeps the form that it has at the charge which binds that carrier. Not every stable charge has that form, and a level between two forms holds only in equilibrium, since the atoms have to change places. At +2 two structures with this Ga as an ordinary interstitial are about equally low, so which of them the defect takes is uncertain. The distortions that might trap a carrier at +3 were sought only on the Ga and the atoms nearest it, which needn't include the displaced Ag. Once this Ga has the site of one Ag, and that atom lies about 4.5 Å away or more, the two are taken as separate defects, and aren't counted here. Those may together cost less."]}, "run_times": {"this_property": ["Our DFT code, r²SCAN single point (8 atoms, 75 k-points): 5 s on 4 vCPUs (Intel Xeon 6975P-C).", "Our DFT code, HSE06 single point with band energies (8 atoms, 75 k-points, bands at 2 k-points): 47 s on 16 vCPUs (AMD EPYC).", "Our DFT code, r²SCAN single point with band energies (8 atoms, 5×5×5 k-mesh, bands at 4 k-points): 12 s on 4 vCPUs (AMD EPYC).", "Our DFT code, r²SCAN DFPT Γ-point phonons, permittivity and Born charges with their ground state (8 atoms, 5×5×5 k-mesh, 5×5×5 k-mesh for the density and further k-points of its own for the field's response): 45 s on 16 vCPUs (AMD EPYC).", "pydefect, finite-size charge corrections, 31 runs: 2 to 4 s each on 4 vCPUs, summing to 85 s.", "Its runs, timed or not, include those on the perfect crystal, and the semilocal search for the defect's structures."]}}